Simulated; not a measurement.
{"formula": "HfTaSnC", "space_group": "P-3m1", "property": "Mössbauer parameters", "of": {"nucleus": "119Sn"}, "method": {"name": "r²SCAN", "program": "dft", "known_error": "In our tests its isomer shifts missed 27 measured ones by 0.12 mm/s on average, and its splittings were typically a quarter off, and too large for tin(II)."}, "notes": ["The parameters are for atoms at rest. Velocities are for the γ ray of 23.87 keV. The splitting has the sign of eQVzz, for the excited level's tabulated quadrupole moment Q of −132 mb (Stone, IAEA, INDC(NDS)-0833, 2021).", "The isomer shift is against CaSnO₃ or SnO₂, from the density at the nucleus by a straight line that is fitted to the measured shifts of 27 sites. How well it ranks similar crystals hasn't been tested.", "Spin–orbit coupling is left out, which can move the gradients at and beside Hf, Ta and Sn. In our tests it moved some heavy elements' by next to nothing, and Bi's in Bi₂Se₃ by over half.", "The remaining notes are on the crystal's structure and ground state.", "r²SCAN puts grey tin, the reference for Sn, about 0.1 eV per atom too far below white tin, the metal (against the real difference in Mehl et al., arXiv:2010.07168). So a metal's formation energy can be about 0.1 eV too high for each Sn atom, as our fit to measured intermetallics also finds, with a wide scatter. That changes its energy above the hull only where elemental Sn is a competing phase."], "values": {"sites": {"Sn": {"isomer_shift_mm_per_s": 1.93, "quadrupole_splitting_mm_per_s": 2.07, "Vzz_1e21_V_per_m2": -25.0, "asymmetry": 0, "Vzz_axis": "along c"}}}, "structure": {"cell": {"a": 3.295, "c": 14.004}, "sites": [["Hf", "2d", "1/3", "2/3", 0.0885], ["Ta", "2d", "1/3", "2/3", 0.4206], ["Sn", "2d", "1/3", "2/3", 0.7417], ["C", "1a", 0, 0, 0], ["C", "1b", 0, 0, 0.5]], "relaxed_in": "r²SCAN", "starting_structure": "a calculated one from the Open Quantum Materials Database"}, "ground_state": {"method": "r²SCAN", "program": "dft", "energy_above_hull_meV_per_atom": 71, "magnetic_order": "none"}, "notes_on_the_results": {"notes": ["By Löwdin's projections, Sn's valence shell holds 1.38 s and 2.85 p electrons, of which the p orbital along the axis of Vzz holds 1.18 electrons, and the two across it 0.84 each on average. These counts move charge from anions to cations, so they compare only between sites with like neighbours, and to about 0.03 electron. In our tests such counts followed large changes of a gradient, but not always those of about 10%. In a few test crystals an s electron was worth about +3.6 mm/s of shift, and a p electron −0.4."]}, "run_times": {"this_property": ["r²SCAN single point with electric field gradients, 2 runs (8 atoms): 10 s (1,805 k-points) and 13 s (3,750 k-points) on 16 vCPUs (AMD EPYC).", "r²SCAN single point (8 atoms, 900 k-points): 17 s on 4 vCPUs (AMD EPYC).", "Together these used 7.3 vCPU-minutes."]}}